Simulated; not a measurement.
{"fragment": "SiH2Cl", "formula": "SiH2Cl", "covered_by": "PF3*, 3 in the cell, or 3.1 a nm²", "face": "CsCl-type RuSi(110)", "about": "Part of a network of reactions for the thermal atomic layer deposition of RuSi on itself. The slab was cut from the crystal at rev-vdW-DF2's lattice (a = 2.931 Å), and is 6.3 Å thick, with its lowest 50% of atoms held and Ru and Si outermost. In rev-vdW-DF2 it had the lowest surface energy of 8 endings of 5 low-index faces that aren't polar, each in its smallest cell, at chemical potentials midway between those of the film's equilibria with its two neighbouring solids. In rev-vdW-DF2's tests of this slab with Cl, CO and an adatom, a finer k-mesh than the energies' moved an energy of adsorption by up to 0.03 eV (1.5%), a wider cell (where the site was the same) by 0.02 eV (1.1%), and more held layers by 0.04 eV (2.2%), where the percentages are of those energies' mean size. The film is taken to be this form of the crystal, though it may grow in another, or be amorphous.", "method": "Plane-wave PAW DFT in our DFT code. rev-vdW-DF2 made the structures and vibrations, from starts that learned potentials proposed, and r²SCAN+rVV10, optB88-vdW and RPBE are single points on those structures. optB88-vdW is close kin to rev-vdW-DF2, so their agreement shows little. RPBE has no dispersion, so it binds large fragments too weakly, to the slab and to each other. A star marks what is adsorbed. Energies are electronic, with no zero-point energy unless they say so. PET-MAD ran with D3 dispersion. The slab is Ru32Si32, with its lowest 32 atoms held, in a cell of 0.97 nm² by 22.5 Å, with a dipole correction. Its k-mesh is 2×2 shifted for structures and 3×3 for energies, which are extrapolated from a Gaussian smearing of 0.2 eV. Each energy had a search for lower electronic states. rev-vdW-DF2's also tested for a magnet, and the other methods have spin only where it found one. In a bond or a structure the slab's atoms are marked (s) and the layer's (l), and z is from the slab's highest atom under the layer alone. Atoms count as bonded within 1.22 times the sum of their covalent radii plus 0.1 Å, and hollows of different stacking aren't told apart. Wavenumbers are with the slab held still, so by the reduced mass the stretch of a bond to one of its atoms is too low, by up to about half where that atom is much the lighter. The layer is held still too, so the stretch of a heavy atom's bond to one of its light atoms can be several times too low. The layer's copies are spectators, and whatever the equation names is added to them. Every structure has that same count, which stay whole on the slab but are arranged anew, and its energy is taken against the layer alone, as its own search arranged it, which needn't be the lowest way. What is added can squeeze the spectators into the rest of a small cell, which can cost more than on a wide face at this coverage. Only a metal atom that is added, bare or in a complex, may bond to spectators, and not if one of its ligands is their like. Any other bond to one counts as another species, and so as another step. Whether such a layer would form, or last at a process's temperature, isn't tested here.", "the_layer_alone_in_rev-vdW-DF2": {"copies_by_their_bonds": {"P to 1 Ru": 3}}, "known_errors": ["Against 9 binding energies of H, O and small molecules on Ru, Rh and Ir, derived from measurements, the mean absolute error was 0.33 eV (29% of the mean size) in rev-vdW-DF2, 0.49 (43%) in r²SCAN+rVV10, 0.33 (29%) in optB88-vdW and 0.29 (25%) in RPBE. In rev-vdW-DF2, all of them were too strong. RPBE's error is mostly that of NH₃ and two alkanes, which it binds too weakly or not at all. In rev-vdW-DF2, 7 differences between them of over 0.2 eV (0.61 on average) were 25% off, and 100% had the right sign. So rev-vdW-DF2 missed our pass mark (0.2 eV and 25%, with differences under 50% off and 85% right in sign). Trends between faces are barely tested. No measured case had a halogen, a precursor or a large ligand, or was on Mo or a compound.", "That check is of clean faces. Among spectators only two values were checked, water's binding among O on Ru and CO's barrier to burning among O on Rh (with 0.44 of a layer, against the measured 0.5), and the mean absolute error was 0.18 eV (20% of the mean size) in rev-vdW-DF2, 0.33 (37%) in r²SCAN+rVV10, 0.18 (21%) in optB88-vdW and 0.27 (30%) in RPBE. These are too few for a pass.", "A lower arrangement may exist. A fragment that is no step's reactant has seldom had such a start.", "Of 161 random states and tops on covered faces, a search twice as long from another seed found one lower by over 0.1 eV for 29 (18%), by 1.12 eV at most, and only a higher one for 25. It found one for 1 of the 2 that had none.", "In 14 random cases with no spin in the narrower cells, VASP's r²SCAN+rVV10 gave the saddles' heights over their two ends within 0.008 eV of this program's on average (1.0% of their mean size), and 0.04 eV at worst."], "search": "The learned potential PET-MAD relaxed 72 starts, and then 32 changes to the lowest. Some were set aside, as it broke up (1 start). Another learned potential relaxed the lowest again. DFT relaxed 5 of the proposed structures.", "reaction": "SiH4(g) + HCl(g) → SiH2Cl* + 1.5 H2(g)", "its_energy_eV": {"covered": {"rev-vdW-DF2": -2.03, "r²SCAN+rVV10": -2.16, "optB88-vdW": -1.98, "RPBE": -1.07, "range": "1.09 eV, 60% of their mean size (0.18 eV without RPBE)", "signs": "agree"}, "clean": {"rev-vdW-DF2": -2.23, "r²SCAN+rVV10": -2.38, "optB88-vdW": -2.14, "RPBE": -1.51}}, "rise_from_the_clean_face_eV": {"rev-vdW-DF2": 0.2, "r²SCAN+rVV10": 0.22, "optB88-vdW": 0.16, "RPBE": 0.44, "range": "0.28 eV, 110% of their mean size (0.06 eV without RPBE)", "signs": "agree"}, "in_rev-vdW-DF2": {"bonded": "Si to 2 Ru and 1 Si; H to 1 Ru", "bonded_on_the_clean_face": "Si to 2 Ru; H to 1 Ru", "bonds_to_the_slab_Å": {"Si1–Ru(s)": [2.37, 2.64], "Si1–Si(s)": [2.9], "H3–Ru(s)": [1.75]}, "own_bonds_Å": {"Si1–H2": 1.49, "Si1–H3": 1.7, "Si1–Cl4": 2.09}, "bader_charge_e": 0.08, "bader_charges_e": {"Si1": 1.89, "H2": -0.62, "H3": -0.46, "Cl4": -0.73}, "work_function_eV": {"the_layer_alone": 5.3, "with_it": 5.38}, "wavenumbers_cm-1": "66 79 133 187 296 429 503 622 794 1206 1514 2140", "to_the_nearest_spectators_Å": ["H3–F(l) 2.60", "H2–F(l) 2.70", "Cl4–P(l) 3.75"], "structure_Å": "Si1 0.00 0.00 1.90; H2 1.04 -0.66 2.75; H3 0.87 1.44 1.66; Cl4 -1.37 0.69 3.31; Si(s) 1.76 -0.97 -0.19; Ru(s) 0.84 1.51 -0.09; Ru(s) -0.78 -0.86 -0.17; F(l) 2.52 2.81 3.13; F(l) 3.38 -1.96 2.96; P(l) -2.58 4.07 2.20"}, "run_times": ["a search for a fragment's layers with the learned potential PET-MAD (96 atoms): 1,677 s on 16 vCPUs (AMD EPYC).", "anneals by molecular dynamics, and relaxations with a learned potential, and not DFT (76 atoms): 158 s on one shared H100.", "relaxations with a learned potential, and not DFT, 2 runs (76 to 80 atoms): 1 to 2 s each on one shared H100.", "rev-vdW-DF2 relaxation of a slab in our DFT code, 9 runs (76 to 80 atoms): 56 to 149 s each on 16 vCPUs (AMD EPYC, Intel Xeon).", "rev-vdW-DF2 single point on a slab in our DFT code, with a search for lower electronic states, 3 runs (76 to 80 atoms): 17 to 224 s each on 16 vCPUs (AMD EPYC).", "a search for a fragment's poses with the learned potential PET-MAD (68 atoms): 106 s on 16 vCPUs (AMD EPYC).", "a search for a fragment's poses among spectators with the learned potential PET-MAD (80 atoms): 431 s on 16 vCPUs (Intel Xeon).", "r²SCAN+rVV10 single point on a slab in our DFT code, with a search for lower electronic states, 2 runs (76 to 80 atoms): 152 to 179 s each on 16 vCPUs (AMD EPYC, Intel Xeon).", "optB88-vdW single point on a slab in our DFT code, with a search for lower electronic states, 2 runs (76 to 80 atoms): 32 to 138 s each on 16 vCPUs (AMD EPYC, Intel Xeon).", "RPBE single point on a slab in our DFT code, with a search for lower electronic states, 2 runs (76 to 80 atoms): 33 to 64 s each on 16 vCPUs (AMD EPYC, Intel Xeon).", "rev-vdW-DF2 force constants of an adsorbate by finite differences in our DFT code (80 atoms): 375 s on 16 vCPUs (Intel Xeon)."]}